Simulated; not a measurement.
{"formula": "MgP2O6", "space_group": "C2/c", "property": "large polarons", "method": {"name": "r²SCAN, by Fröhlich's model and Feynman's solution of it, from the band masses, the Born charges and the vibrations at Γ", "program": "dft", "known_error": "In our tests on six simple semiconductors and halides, the electrons' coupling lay within 20% of the value that follows from measurements in five (listed by Devreese, arXiv:cond-mat/0004497) and was half of it in CuCl (whose measured phonon we took from memory), and holes, edges of d or f bands and compounds of Pb, Bi or Po weren't tested."}, "notes": ["Masses are in electron masses, at the polar phonons' energy from each band edge, and α is the Fröhlich coupling. The model leaves out short-range forces, which can trap a carrier whatever its α.", "The remaining notes are on the crystal's structure and ground state.", "A crystal with this formula and space group has been made, but this one began from another, predicted structure, and needn't have the same arrangement of atoms.", "The gap in r²SCAN is typically 20 to 30% too narrow, by our tests."], "values": {"electron_frohlich_coupling": 2.0, "electron_polaron_binding_meV": 178, "electron_polaron_mass_m_e": 0.76, "hole_frohlich_coupling": 5.3, "hole_polaron_binding_meV": 490, "hole_polaron_mass_m_e": null, "mean_longitudinal_polar_phonon_meV": 87}, "structure": {"cell": {"a": 9.676, "b": 8.828, "c": 4.993, "beta": 107.94}, "sites": [["Mg", "4e", 0, 0.11, 0.25], ["P", "8f", 0.2122, 0.4101, 0.2403], ["O", "8f", 0.1256, 0.0713, 0.6591], ["O", "8f", 0.1483, 0.2564, 0.1985], ["O", "8f", 0.1464, 0.4978, 0.4548]], "relaxed_in": "r²SCAN", "starting_structure": "a calculated one from the Alexandria database"}, "ground_state": {"method": "r²SCAN", "program": "dft", "energy_above_hull_meV_per_atom": 0, "magnetic_order": "none"}, "notes_on_the_results": {"notes": ["ε∞ is 2.54 and ε₀ is 5.70, and 1/ε∞ − 1/ε₀, as a mean over directions, is 0.216. The longitudinal polar modes that screen most lie between 46 and 166 meV. One mean stands for them only roughly.", "Electrons, at Γ: the conductivity mass is 0.52, and α uses ⟨√m⟩² = 0.51. Summed over the polar modes, α is 2.00, and with a mean phonon of 87 meV the length √(ħ/2mω) is 9.3 Å. The polaron is bound by 178 meV, and its mass is 0.76.", "Holes, at Γ: the conductivity mass is 3.5, and α uses ⟨√m⟩² = 3.7. Summed over the polar modes, α is 5.30, and with a mean phonon of 85 meV the length √(ħ/2mω) is 3.5 Å. The polaron is bound by 490 meV, and its mass is 29. With the band's anisotropy, the coupling adds to the polaron's mass, to first order, as α = 7.33 would in a round band. By direction and band, the masses run from about 1.1 to 31 or more, so one mass stands for them only roughly. The polaron's mass counts as no value, since at so strong a coupling it rises steeply with any error in α, and the carrier may trap itself. Many carriers would lie further from the edge than the band was followed, so the conductivity mass and the polaron's mass are rough. At 0.68 Å⁻¹ from this edge the band is still within 0.02 eV of it, so these carriers' values are rough.", "Each band within 0.12 eV of an edge is calculated out to 0.4 Å⁻¹ from it, and interpolated smoothly between the calculated directions. The conductivity mass is from the carriers' mean squared speed in those bands, by Boltzmann's weights. Their kT is set to two fifths of the phonons' energy, so that a parabolic band's current would be carried at that energy.", "For the coupling and the range of masses, a band is taken as a parabola in each direction, which understates α and the polaron's mass where it flattens further out. Where it doesn't reach the phonons' energy, the parabola is fitted where it comes nearest to that, and is rough. In the coupling, a split-off band counts by its Boltzmann factor at 300 K, or is left out if it's over 0.04 eV away and flat in some direction. A polaron's mass is the conductivity mass times the factor that Feynman's whole solution gives for the ellipsoid that best fits its band."]}, "run_times": {"this_property": ["r²SCAN DFPT Γ-point phonons, permittivity and Born charges with their ground state (18 atoms, 48 k-points, further k-points of its own for the field's response): 38 s on 16 vCPUs (Intel Xeon).", "r²SCAN single point with band energies (18 atoms, 48 k-points, bands at 105 k-points): 12 s on 16 vCPUs (Intel Xeon).", "r²SCAN single point with band energies, 2 runs (18 atoms, 48 k-points, bands at 17 k-points): 16 to 17 s each on 4 vCPUs (Intel Xeon).", "Together these used 16 vCPU-minutes."]}}